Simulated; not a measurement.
{"formula": "Ac2HgO2S2", "space_group": "P-3m1", "property": "electric field gradients and quadrupole couplings", "method": {"name": "r²SCAN+rVV10", "program": "dft", "known_error": "These runs use's own PAW data, which differ from the ground state's."}, "notes": ["The gradients are for atoms at rest. Vzz is the tensor's principal value of largest size. A coupling is the size of eQVzz/h, for the isotope's tabulated quadrupole moment Q (Stone, IAEA, INDC(NDS)-0833, 2021).", "Spin–orbit coupling is left out, which can move the gradients at and beside Hg. In our tests it moved some heavy elements' by next to nothing, and Bi's in Bi₂Se₃ by over half.", "We haven't compared a gradient at Hg and Ac with measurement, so the known error doesn't cover it.", "The remaining notes are on the crystal's structure and ground state.", "The gap in r²SCAN+rVV10 is typically 20 to 30% too narrow, by our tests."], "values": {"sites": {"Hg": {"Vzz_1e21_V_per_m2": -76.0, "asymmetry": 0.0, "Vzz_axis": "along c (towards a neighbouring S)", "isotope": "201Hg", "quadrupole_coupling_size_MHz": 711, "highest_NQR_line_MHz": 356}, "Ac": {"Vzz_1e21_V_per_m2": -7.1, "asymmetry": 0.0}, "O": {"Vzz_1e21_V_per_m2": -1.53, "asymmetry": 0.0, "isotope": "17O", "quadrupole_coupling_size_MHz": 0.948, "highest_NQR_line_MHz": 0.284}, "S": {"Vzz_1e21_V_per_m2": 15.7, "asymmetry": 0.0, "isotope": "33S", "quadrupole_coupling_size_MHz": 26.3, "highest_NQR_line_MHz": 13.2}}}, "structure": {"cell": {"a": 4.242, "c": 11.482}, "sites": [["Hg", "1a", 0, 0, 0], ["Ac", "2d", "1/3", "2/3", 0.3624], ["O", "2d", "1/3", "2/3", 0.5792], ["S", "2c", 0, 0, 0.1994]], "relaxed_in": "r²SCAN+rVV10", "starting_structure": "a calculated one from the Alexandria database"}, "ground_state": {"method": "r²SCAN+rVV10", "program": "dft", "energy_above_hull_meV_per_atom": 103, "magnetic_order": "none"}, "run_times": {"this_property": ["r²SCAN+rVV10 single point with electric field gradients (7 atoms, 243 k-points): 26 s on 4 vCPUs (Intel Xeon)."]}}